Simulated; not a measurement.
{"series": "Permittivity and gap: a (100) superlattice of anatase TiO₂ and GeO₂, stress-free", "what_changes": "the number of planes of each", "about": "These values are gathered from the members' own records, and the series may have further members that aren't given here. A pair of members is compared in the methods that have both. The methods disagree on it if two put it in opposite orders, each by more than any stated margin, and it's otherwise too close to tell if one is within that margin. Signs are counted likewise. A percentage is null where the mean size is within the margin. Agreement between methods doesn't show that they're right.", "quantities": [{"quantity": "1000 over the mean static permittivity", "methods_and_checks": [{"for": ["TiO₂ alone"], "about": "DFT in VASP at 0 K, in small ordered cells, from structures that the learned potential PET-MAD proposed. Each functional has its own relaxations. A ferroelectric cell's permittivity is that of one frozen domain. So a dopant or strain that makes it more polar can lower it here, and yet raise it at room temperature, by bringing the Curie point nearer. No such permittivity has a check against measurements. Of the checks against measurements that bear on such cells, r²SCAN+rVV10 passed 1 and missed 2, as the members' records say."}, {"for": ["3 and 1", "2 and 1", "1 and 1", "2 and 2"], "about": "DFT in VASP at 0 K, in small ordered cells, from structures that the learned potential PET-MAD proposed. Each functional has its own relaxations. A ferroelectric cell's permittivity is that of one frozen domain. So a dopant or strain that makes it more polar can lower it here, and yet raise it at room temperature, by bringing the Curie point nearer. No such permittivity has a check against measurements. Of the checks against measurements that bear on such cells, r²SCAN+rVV10 passed 1 and missed 2, as the members' records say. None was of a superlattice."}], "members": [{"member": "TiO₂ alone", "r²SCAN+rVV10": 21.0, "PBEsol": 19.3, "LDA": 22.4}, {"member": "3 and 1", "r²SCAN+rVV10": 32.5, "PBEsol": 30.4, "LDA": 34.1}, {"member": "2 and 1", "r²SCAN+rVV10": 36.1, "PBEsol": 33.8, "LDA": 37.5}, {"member": "1 and 1", "r²SCAN+rVV10": 50.2, "PBEsol": 48.4, "LDA": 55.4}, {"member": "2 and 2", "r²SCAN+rVV10": 45.4, "PBEsol": 42.6, "LDA": 46.9}], "agreement": {"margin": 0.5, "all methods": {"on_each_member's_sign": {"agree": 5, "disagree": 0}, "on_each_pair's_order": {"agree": 10, "disagree": 0}}, "PBEsol against r²SCAN+rVV10": {"on_each_member's_sign": {"agree": 5, "disagree": 0}, "on_each_pair's_order": {"agree": 10, "disagree": 0}, "mean_difference": -2.14, "mean_absolute_difference_as_percent_of_the_mean_size": 5.8, "mean_absolute_difference_in_changes_between_members_as_percent_of_their_mean_size": 3.8}, "LDA against r²SCAN+rVV10": {"on_each_member's_sign": {"agree": 5, "disagree": 0}, "on_each_pair's_order": {"agree": 10, "disagree": 0}, "mean_difference": 2.22, "mean_absolute_difference_as_percent_of_the_mean_size": 6.0, "mean_absolute_difference_in_changes_between_members_as_percent_of_their_mean_size": 10.9}}}, {"quantity": "the gap, in eV", "methods_and_checks": [{"for": ["TiO₂ alone"], "about": "DFT in VASP at 0 K, in small ordered cells, from structures that the learned potential PET-MAD proposed. Each functional has its own relaxations, but for the hybrids and any G₀W₀, which are on the r²SCAN+rVV10 structures. Of the checks against measurements that bear on such cells, HSE06 passed 1 and missed none, as the members' records say."}, {"for": ["3 and 1", "2 and 1", "1 and 1", "2 and 2"], "about": "DFT in VASP at 0 K, in small ordered cells, from structures that the learned potential PET-MAD proposed. Each functional has its own relaxations, but for the hybrids and any G₀W₀, which are on the r²SCAN+rVV10 structures. Of the checks against measurements that bear on such cells, HSE06 passed 1 and missed none, as the members' records say. None was of a superlattice."}], "members": [{"member": "TiO₂ alone", "r²SCAN+rVV10": 2.55, "PBEsol": 2.14, "LDA": 2.11, "HSE06": 3.69, "dielectric-dependent hybrid": 3.5, "G₀W₀": 3.91}, {"member": "3 and 1", "r²SCAN+rVV10": 2.53, "PBEsol": 2.15, "LDA": 2.12, "HSE06": 3.75, "dielectric-dependent hybrid": 3.69}, {"member": "2 and 1", "r²SCAN+rVV10": 2.86, "PBEsol": 2.45, "LDA": 2.43, "HSE06": 4.07, "dielectric-dependent hybrid": 4.09}, {"member": "1 and 1", "r²SCAN+rVV10": 2.52, "PBEsol": 2.2, "LDA": 2.33, "HSE06": 3.79, "dielectric-dependent hybrid": 3.93}, {"member": "2 and 2", "r²SCAN+rVV10": 3.21, "PBEsol": 2.76, "LDA": 2.81, "HSE06": 4.39, "dielectric-dependent hybrid": 4.55}], "agreement": {"margin": 0.02, "all methods": {"on_each_member's_sign": {"agree": 5, "disagree": 0}, "on_each_pair's_order": {"agree": 7, "disagree": 1, "too_close_to_tell": 2}}, "PBEsol against r²SCAN+rVV10": {"on_each_member's_sign": {"agree": 5, "disagree": 0}, "on_each_pair's_order": {"agree": 7, "disagree": 1, "too_close_to_tell": 2}, "mean_difference": -0.394, "mean_absolute_difference_as_percent_of_the_mean_size": 14.4, "mean_absolute_difference_in_changes_between_members_as_percent_of_their_mean_size": 17.0}, "LDA against r²SCAN+rVV10": {"on_each_member's_sign": {"agree": 5, "disagree": 0}, "on_each_pair's_order": {"agree": 7, "disagree": 1, "too_close_to_tell": 2}, "mean_difference": -0.374, "mean_absolute_difference_as_percent_of_the_mean_size": 13.7, "mean_absolute_difference_in_changes_between_members_as_percent_of_their_mean_size": 31.0}, "HSE06 against r²SCAN+rVV10": {"on_each_member's_sign": {"agree": 5, "disagree": 0}, "on_each_pair's_order": {"agree": 7, "disagree": 1, "too_close_to_tell": 2}, "mean_difference": 1.2, "mean_absolute_difference_as_percent_of_the_mean_size": 44.0, "mean_absolute_difference_in_changes_between_members_as_percent_of_their_mean_size": 17.5}, "dielectric-dependent hybrid against r²SCAN+rVV10": {"on_each_member's_sign": {"agree": 5, "disagree": 0}, "on_each_pair's_order": {"agree": 7, "disagree": 1, "too_close_to_tell": 2}, "mean_difference": 1.22, "mean_absolute_difference_as_percent_of_the_mean_size": 44.6, "mean_absolute_difference_in_changes_between_members_as_percent_of_their_mean_size": 64.3}}}, {"quantity": "1000 over the static permittivity normal to the layers", "methods_and_checks": ["DFT in VASP at 0 K, in small ordered cells, from structures that the learned potential PET-MAD proposed. Each functional has its own relaxations. A ferroelectric cell's permittivity is that of one frozen domain. So a dopant or strain that makes it more polar can lower it here, and yet raise it at room temperature, by bringing the Curie point nearer. No such permittivity has a check against measurements. Of the checks against measurements that bear on such cells, r²SCAN+rVV10 passed 1 and missed 2, as the members' records say. None was of a superlattice."], "members": [{"member": "3 and 1", "r²SCAN+rVV10": 31.3, "PBEsol": 29.1, "LDA": 32.5}, {"member": "2 and 1", "r²SCAN+rVV10": 33.3, "PBEsol": 30.7, "LDA": 34.0}, {"member": "1 and 1", "r²SCAN+rVV10": 50.1, "PBEsol": 48.3, "LDA": 54.4}, {"member": "2 and 2", "r²SCAN+rVV10": 49.0, "PBEsol": 45.5, "LDA": 49.9}], "agreement": {"margin": 0.5, "all methods": {"on_each_member's_sign": {"agree": 4, "disagree": 0}, "on_each_pair's_order": {"agree": 6, "disagree": 0}}, "PBEsol against r²SCAN+rVV10": {"on_each_member's_sign": {"agree": 4, "disagree": 0}, "on_each_pair's_order": {"agree": 6, "disagree": 0}, "mean_difference": -2.53, "mean_absolute_difference_as_percent_of_the_mean_size": 6.2, "mean_absolute_difference_in_changes_between_members_as_percent_of_their_mean_size": 7.6}, "LDA against r²SCAN+rVV10": {"on_each_member's_sign": {"agree": 4, "disagree": 0}, "on_each_pair's_order": {"agree": 6, "disagree": 0}, "mean_difference": 1.77, "mean_absolute_difference_as_percent_of_the_mean_size": 4.3, "mean_absolute_difference_in_changes_between_members_as_percent_of_their_mean_size": 15.4}}}, {"quantity": "the permittivity between fields of ±1 MV/cm normal to the layers", "methods_and_checks": ["DFT in VASP at 0 K, in small ordered cells, from structures that the learned potential PET-MAD proposed. Each functional has its own relaxations. Of the checks against measurements that bear on such cells, r²SCAN+rVV10 passed none and missed 1, as the members' records say. None was of a superlattice."], "members": [{"member": "3 and 1", "r²SCAN+rVV10": 31.9, "PBEsol": 34.4, "LDA": 30.7}, {"member": "2 and 1", "r²SCAN+rVV10": 30.0, "PBEsol": 32.5, "LDA": 29.2}, {"member": "1 and 1", "r²SCAN+rVV10": 19.9, "PBEsol": 20.7, "LDA": 18.4}, {"member": "2 and 2", "r²SCAN+rVV10": 20.3, "PBEsol": 22.0, "LDA": 20.1}], "agreement": {"margin": 0.9, "all methods": {"on_each_member's_sign": {"agree": 4, "disagree": 0}, "on_each_pair's_order": {"agree": 5, "disagree": 0, "too_close_to_tell": 1}}, "PBEsol against r²SCAN+rVV10": {"on_each_member's_sign": {"agree": 4, "disagree": 0}, "on_each_pair's_order": {"agree": 5, "disagree": 0, "too_close_to_tell": 1}, "mean_difference": 1.88, "mean_absolute_difference_as_percent_of_the_mean_size": 7.3, "mean_absolute_difference_in_changes_between_members_as_percent_of_their_mean_size": 12.9}, "LDA against r²SCAN+rVV10": {"on_each_member's_sign": {"agree": 4, "disagree": 0}, "on_each_pair's_order": {"agree": 5, "disagree": 0, "too_close_to_tell": 1}, "mean_difference": -0.925, "mean_absolute_difference_as_percent_of_the_mean_size": 3.6, "mean_absolute_difference_in_changes_between_members_as_percent_of_their_mean_size": 9.4}}}]}